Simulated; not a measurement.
{"formula": "TiTeS", "space_group": "P3m1", "property": "plasma frequency and Fermi velocity", "method": {"name": "r²SCAN+rVV10", "program": "The DFT code and BoltzTraP2 26.3.1", "known_error": "In our tests on 28 metals, its plasma frequencies missed the measured ones by 13% in the median and were mostly too high, most of all in the magnets Fe and FeSn, at 1.7 and 2.6 times the measured."}, "notes": ["BoltzTraP2 interpolated the bands from 919 irreducible k-points. The sums over the Fermi surface are at 300 K, without spin–orbit coupling. The plasma frequency is Drude's, unscreened. All electrons are taken to have one mean free path λ, which isn't calculated. Correlations that make electrons heavier are left out."], "structure": {"cell": {"a": 3.586, "c": 6.31}, "sites": [["Ti", "1a", 0, 0, 0], ["Te", "1b", "1/3", "2/3", 0.2959], ["S", "1c", "2/3", "1/3", 0.8064]], "relaxed_in": "r²SCAN+rVV10", "starting_structure": "a calculated one from the Materials Project"}, "values": {"plasma_frequency_eV": 1.69, "rms_fermi_velocity_1e5_m_per_s": 2.71, "resistivity_times_mean_free_path_1e-16_ohm_m2": 53.4, "lowest_plasma_frequency_eV": 0.54, "highest_plasma_frequency_eV": 2.04, "resistivity_times_mean_free_path_along_best_axis_1e-16_ohm_m2": 38.4, "resistivity_times_mean_free_path_along_worst_axis_1e-16_ohm_m2": 248}, "ground_state": {"method": "r²SCAN+rVV10", "program": "dft", "energy_above_hull_meV_per_atom": 15, "magnetic_order": "none"}, "notes_on_the_results": {"notes": ["The plasma frequency is 2.04 eV in the ab plane and 0.54 along c, with a root mean square of 1.69. On their own k-mesh, these sums have 0.35 states per eV and atom at the Fermi level.", "The resistivity times λ is 38.4 × 10⁻¹⁶ Ω m² in the ab plane and 248 along c, with a harmonic mean of 53.4."]}, "run_times": {"this_property": ["r²SCAN+rVV10 single point with band energies, 4 runs (3 atoms, 847 k-points): from 10 s (bands at 147 k-points) to 14 s (bands at 320 k-points) on 4 vCPUs (AMD EPYC), summing to 50 s.", "r²SCAN+rVV10 single point with band energies (3 atoms, 847 k-points, bands at 919 k-points): 9 s on 16 vCPUs (AMD EPYC).", "BoltzTraP2, band interpolation and Boltzmann transport, 3 runs (3 atoms, 3 bands): from 5 s (147 irreducible k-points) to 7 s (357 irreducible k-points) on 4 vCPUs (AMD EPYC), summing to 18 s.", "Together these used 6.9 vCPU-minutes."]}}